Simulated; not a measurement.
{"formula": "Mn5Ru", "space_group": "C2/m", "property": "altermagnetism and spin splitting", "method": {"name": "r²SCAN", "program": "dft", "known_error": "Its classing of a given order agreed with a second analysis for all 137 antiferromagnets in our tests, so it is as sure as the calculated order and structure."}, "notes": ["The remaining notes are on the crystal's structure and ground state.", "r²SCAN can give a metal moments that are too large, or that the real one lacks, and can choose the wrong order.", "r²SCAN's large moments on Mn made several metals' volumes over 5% too large in our tests."], "caution": "The crystal's structure or ground state is in some doubt; see the notes after the results.", "structure": {"cell": {"a": 8.964, "b": 3.488, "c": 5.706, "beta": 108.51}, "sites": [["Mn", "2a", 0, 0, 0], ["Mn", "4i", 0.3273, 0, 0.6623], ["Mn", "4i", 0.3374, 0, 0.1696], ["Ru", "2c", 0, 0, 0.5]], "relaxed_in": "r²SCAN", "starting_structure": "a calculated one from the Alexandria database"}, "values": {"is_altermagnet": false, "largest_spin_moment_within_a_sphere_μB": 3.73}, "ground_state": {"method": "r²SCAN", "program": "dft", "energy_above_hull_meV_per_atom": 6, "magnetic_order": "antiferromagnetic"}, "notes_on_the_results": {"notes": ["In the calculated order, spins are opposed in all of the Mn2–Mn2 pairs at 2.60 Å and in all of the Mn1–Mn3 pairs at 2.65 Å. An element's sites are numbered as they come in the structure. The real crystal's pattern can be another.", "It isn't an altermagnet, since a translation takes one spin's atoms to the other's, which makes the two spins' bands the same at every k-point. None of the orders that were searched is one.", "The remaining notes are on the crystal's structure and ground state.", "The crystal's relaxation moved far from the starting structure.", "The crystal's relaxation began in space group Cm with 6 atoms in the primitive cell, and ended within 0.03 Å of the higher symmetry of space group C2/m."]}}